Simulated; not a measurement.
{"material": "amorphous SiO₂/largely crystalline HfO₂ with an oxide layer of 75% B and 25% Nb", "family": "dipole layers between amorphous silica and largely crystalline hafnia", "design": {"dopant": "Nb", "codopant": "B", "share": 75}, "added_cations_1e14_per_cm2": {"B": 5.44, "Nb": 1.81}, "method": "Learned potentials made this structure. NEP89 quenched the two films, and PET-MAD relaxed them, and then, with every mass set to 25 u, melted the middle of the stack at 5000 K, held it at 3200 K for 4.5 ps, cooled it to 1400 K in 9 ps and then to 100 K, and relaxed it. r²SCAN at 500 eV (PAW, Γ point, dipole correction) then relaxed it for up to 12 steps, towards 0.12 eV/Å. Atoms tagged 0 stayed where the potentials put them, and those tagged 2 moved as one body. The undoped stacks' and crystalline oxides' values were calculated beforehand in the DFT code, with the same PAW files. A threshold shift is the vacuum step of a blank, which is the same stack with a layer of HfO₂, less this stack's.", "check_against_measurements": "This method missed its check: for six elements, differences between mean shifts were 0.32 V off, where 0.25 was allowed and predicting no change gives 0.44. That supports a large change's direction, and not its size. The other quantities are unchecked. No measured shift was compared for B. No measured shift was compared for Nb.", "limits": "There is no silicon channel, gate metal or fixed charge, and the layer was put at the interface by hand. The potentials have no explicit long-range electrostatics. PET-MAD's energies favour large dipoles more than r²SCAN's do, so it probably exaggerates differences between layers. The slab's free faces can set its gap. The melt's height is fixed by an assumed volume for each oxide, which the added thickness mostly repeats.", "note": "This is one small glass. Its step scatters from glass to glass by 0.6 to 1.2 V, depending on the layer, so only the mean of many is a prediction. A state's shares are as the DFT code divides it among the atoms, and another division would give other shares.", "zero_of_the_shifts": "The blank only adds HfO₂ to HfO₂, which should shift nothing, yet its vacuum step lies 0.26 ± 0.05 V from that of the stack with no layer, for an unknown cause. So the zero of these shifts is unsure by about that much, and those from the blank were mostly more negative than the measured ones. This layer's mean shift is negative from the blank and positive from the stack with no layer, so the calculation doesn't show which way it moves a threshold.", "threshold_shift_of_all_cells_V": {"mean": -0.099, "standard_error": 0.079, "cells": 126, "mean_from_the_stack_with_no_layer": 0.168}, "r2SCAN": {"vacuum_step_hafnia_less_silica_eV": -2.736, "slab_gap_eV": 3.009, "highest_filled_state_shares": {"Si": 0.03, "O": 0.96, "Hf": 0.0, "B": 0.01, "Nb": 0.0}, "lowest_empty_state_shares": {"Si": 0.0, "O": 0.32, "Hf": 0.07, "B": 0.0, "Nb": 0.61}, "threshold_shift_V": 1.209, "largest_force_left_eV_per_angstrom": 0.104, "dopants": {"B": {"effective_coordination_number": 2.97, "oxygen_bond_angstrom": 1.364, "share_of_its_oxygens_on_Si": 0.44, "share_of_its_oxygens_on_Hf": 0.25}, "Nb": {"effective_coordination_number": 5.35, "oxygen_bond_angstrom": 1.937, "share_of_its_oxygens_on_Si": 0.09, "share_of_its_oxygens_on_Hf": 0.64}}, "Si_O_Si_bridges": 42, "oxygens_on_one_Si": 12, "O_O_bonds": 0}, "structure_from_the_learned_potentials": {"cell_angstrom": [10.5, 10.5, 29.0], "elements": "Si Si O O Si O Si O Si Si O O O O O O Si O O Si O O Si O O O O O Si O O O O Si O O Si Si O O Si O Si Si O O Si Si O O O O O O Si O O O O O O O Si O O Si O Si Si O O Si O O O Hf Hf O Hf Hf O Hf Hf O O O O O O Hf O O O O O O O O O Hf Hf O O O Hf Hf O O O Hf O O O O Hf O Hf O O Hf Hf O Hf Hf Hf Hf O O O O O Hf O Hf O O O O O Hf O O O Hf B O O O B O O O O B B O Nb B O O B O O O Nb O", "tags": "1010111100011110001000011011000000011001111000111010100111000110000100011122122211121221221112212221211211121222212111221211212111222211212111221111111111111111111111", "positions_angstrom": [[0.481, 5.251, 11.283], [3.743, 7.962, 6.233], [1.355, 5.164, 15.473], [6.683, 7.696, 8.128], [0.013, 5.026, 14.501], [1.162, 7.908, 9.452], [7.478, 9.241, 11.255], [2.712, 5.607, 9.216], [7.82, 4.75, 7.286], [2.595, 2.684, 7.563], [5.491, 1.182, 6.4], [2.808, 2.562, 11.961], [4.006, 7.164, 11.77], [7.958, 10.392, 12.299], [6.416, 9.811, 10.157], [7.615, 5.301, 8.805], [2.109, 6.927, 8.543], [10.08, 1.79, 8.399], [6.203, 6.49, 10.572], [6.416, 6.373, 9.013], [4.412, 10.348, 8.362], [3.906, 3.559, 7.882], [4.159, 0.345, 6.825], [9.662, 6.327, 14.998], [6.558, 8.299, 12.211], [9.396, 4.462, 7.123], [5.728, 3.987, 14.773], [4.618, 1.215, 10.759], [6.806, 7.455, 6.517], [1.114, 6.364, 7.411], [6.284, 1.548, 8.896], [2.072, 2.208, 8.999], [2.573, 7.153, 5.381], [4.028, 4.717, 9.003], [5.128, 5.672, 8.35], [0.395, 3.854, 10.352], [9.994, 7.772, 9.669], [6.64, 1.864, 7.331], [7.368, 5.939, 6.261], [1.993, 5.858, 11.552], [1.607, 1.536, 12.285], [0.021, 5.069, 12.84], [1.367, 9.245, 12.993], [9.496, 8.738, 6.589], [3.752, 9.564, 5.933], [1.523, 3.654, 6.889], [9.105, 10.358, 13.436], [0.588, 2.342, 9.658], [4.41, 3.941, 10.358], [0.493, 5.216, 5.193], [5.827, 6.022, 13.22], [6.892, 3.44, 7.054], [0.744, 2.324, 13.397], [9.544, 8.254, 8.15], [1.056, 6.641, 5.819], [10.033, 6.305, 10.433], [8.823, 8.568, 10.548], [0.663, 1.344, 10.94], [3.296, 7.754, 7.798], [2.926, 1.389, 6.672], [8.011, 1.134, 6.933], [2.22, 0.141, 12.885], [4.313, 2.693, 11.396], [10.473, 7.84, 5.636], [5.292, 7.533, 5.901], [9.605, 1.288, 6.905], [10.063, 10.273, 6.523], [5.386, 0.416, 9.58], [0.107, 3.94, 6.185], [7.954, 8.522, 6.046], [10.096, 2.412, 5.797], [5.606, 7.007, 11.982], [3.226, 5.452, 19.39], [3.022, 8.996, 19.91], [1.811, 3.942, 21.99], [8.53, 0.441, 23.372], [6.86, 1.942, 18.357], [4.529, 7.447, 21.796], [3.284, 0.444, 23.381], [5.944, 2.193, 22.271], [8.935, 9.314, 14.683], [1.601, 9.029, 18.331], [1.924, 2.299, 18.204], [9.781, 3.946, 21.785], [0.551, 2.202, 20.107], [9.78, 0.444, 21.789], [4.58, 2.197, 23.748], [5.459, 0.257, 18.197], [4.529, 0.447, 21.793], [0.697, 5.694, 22.271], [0.829, 4.055, 18.119], [9.793, 3.565, 14.772], [8.709, 5.437, 19.012], [9.778, 7.445, 21.786], [1.81, 7.446, 21.991], [6.964, 1.57, 16.439], [9.828, 2.196, 23.745], [7.388, 9.194, 23.795], [7.387, 5.689, 23.8], [10.206, 8.126, 15.574], [5.944, 9.194, 22.273], [5.568, 9.2, 20.202], [10.375, 7.781, 17.744], [2.137, 2.194, 23.807], [9.708, 7.281, 19.57], [9.671, 0.686, 19.673], [2.616, 0.315, 18.326], [2.138, 9.194, 23.806], [0.193, 9.219, 19.96], [3.282, 7.444, 23.383], [7.059, 0.443, 21.98], [4.53, 3.951, 21.796], [1.809, 0.444, 21.993], [2.561, 7.345, 17.927], [0.697, 2.193, 22.275], [5.732, 2.054, 20.117], [6.841, 5.865, 18.413], [7.798, 7.764, 19.25], [9.829, 9.19, 23.746], [8.533, 7.44, 23.372], [10.03, 4.023, 19.608], [7.386, 2.191, 23.794], [4.117, 0.336, 19.739], [4.057, 7.255, 19.671], [0.696, 9.193, 22.274], [2.445, 5.354, 17.145], [7.06, 3.944, 21.981], [1.442, 1.655, 16.308], [8.639, 2.496, 19.212], [3.234, 2.228, 19.85], [7.056, 7.442, 21.988], [3.282, 3.943, 23.382], [9.828, 5.691, 23.743], [8.532, 3.941, 23.37], [0.438, 5.792, 20.193], [7.159, 8.911, 16.742], [4.579, 5.694, 23.757], [10.395, 9.82, 12.624], [2.136, 5.694, 23.802], [4.46, 3.853, 19.592], [5.442, 7.492, 18.231], [7.004, 5.834, 16.467], [4.581, 9.196, 23.752], [5.942, 5.691, 22.279], [0.803, 0.569, 16.726], [0.045, 0.749, 17.923], [6.079, 10.21, 15.115], [4.069, 5.802, 16.085], [6.431, 1.03, 15.298], [9.223, 1.334, 14.124], [1.206, 8.371, 14.347], [5.297, 3.167, 12.575], [5.666, 5.711, 20.152], [6.35, 8.979, 15.585], [10.088, 2.406, 14.103], [0.979, 9.746, 16.436], [6.614, 9.149, 18.508], [5.731, 2.984, 13.856], [6.137, 3.899, 18.342], [1.926, 8.198, 11.928], [2.637, 7.046, 11.772], [7.892, 0.049, 19.048], [3.385, 3.575, 17.674], [5.802, 7.86, 15.114], [5.666, 5.878, 15.139], [6.146, 1.741, 14.18]]}, "structure_after_r2SCAN": {"cell_angstrom": [10.5, 10.5, 29.0], "elements": "Si Si O O Si O Si O Si Si O O O O O O Si O O Si O O Si O O O O O Si O O O O Si O O Si Si O O Si O Si Si O O Si Si O O O O O O Si O O O O O O O Si O O Si O Si Si O O Si O O O Hf Hf O Hf Hf O Hf Hf O O O O O O Hf O O O O O O O O O Hf Hf O O O Hf Hf O O O Hf O O O O Hf O Hf O O Hf Hf O Hf Hf Hf Hf O O O O O Hf O Hf O O O O O Hf O O O Hf B O O O B O O O O B B O Nb B O O B O O O Nb O", "tags": "1010111100011110001000011011000000011001111000111010100111000110000100011122122211121221221112212221211211121222212111221211212111222211212111221111111111111111111111", "positions_angstrom": [[0.382, 5.179, 11.216], [3.743, 7.962, 6.233], [0.942, 5.054, 15.345], [6.683, 7.696, 8.128], [-0.357, 4.864, 14.332], [1.136, 7.876, 9.473], [7.387, 9.146, 11.199], [2.721, 5.626, 9.243], [7.82, 4.75, 7.286], [2.595, 2.684, 7.563], [5.491, 1.182, 6.4], [2.764, 2.437, 12.014], [3.961, 6.95, 11.786], [7.865, 10.334, 12.197], [6.343, 9.738, 10.111], [7.615, 5.301, 8.805], [2.109, 6.927, 8.543], [10.08, 1.79, 8.399], [6.191, 6.434, 10.572], [6.416, 6.373, 9.013], [4.412, 10.348, 8.362], [3.906, 3.559, 7.882], [4.159, 0.345, 6.825], [9.221, 6.117, 14.786], [6.467, 8.233, 12.201], [9.396, 4.462, 7.123], [5.442, 3.784, 14.749], [4.574, 1.176, 10.729], [6.806, 7.455, 6.517], [1.114, 6.364, 7.411], [6.284, 1.548, 8.896], [2.072, 2.208, 8.999], [2.573, 7.153, 5.381], [4.028, 4.717, 9.003], [5.128, 5.672, 8.35], [0.361, 3.794, 10.306], [9.959, 7.726, 9.641], [6.64, 1.864, 7.331], [7.368, 5.939, 6.261], [1.859, 5.802, 11.595], [1.519, 1.448, 12.295], [-0.209, 4.936, 12.711], [1.236, 9.102, 12.969], [9.496, 8.738, 6.589], [3.752, 9.564, 5.933], [1.523, 3.654, 6.889], [8.977, 10.186, 13.346], [0.583, 2.293, 9.642], [4.311, 3.904, 10.356], [0.493, 5.216, 5.193], [5.838, 5.874, 13.19], [6.892, 3.44, 7.054], [0.594, 2.266, 13.339], [9.544, 8.254, 8.15], [1.056, 6.641, 5.819], [9.98, 6.241, 10.351], [8.728, 8.456, 10.515], [0.648, 1.265, 10.908], [3.296, 7.754, 7.798], [2.926, 1.389, 6.672], [8.011, 1.134, 6.933], [2.022, 0.044, 12.975], [4.229, 2.637, 11.358], [10.473, 7.84, 5.636], [5.292, 7.533, 5.901], [9.605, 1.288, 6.905], [10.063, 10.273, 6.523], [5.376, 0.406, 9.56], [0.107, 3.94, 6.185], [7.954, 8.522, 6.046], [10.096, 2.412, 5.797], [5.566, 6.9, 11.979], [2.692, 5.195, 19.205], [2.462, 8.746, 19.765], [1.211, 3.659, 21.806], [7.93, 0.158, 23.187], [6.325, 1.672, 18.181], [3.929, 7.164, 21.612], [2.684, 0.16, 23.197], [5.344, 1.91, 22.087], [8.661, 9.104, 14.532], [1.081, 8.774, 18.185], [1.383, 2.059, 18.037], [9.181, 3.662, 21.601], [-0.009, 1.922, 19.923], [9.18, 0.161, 21.605], [3.98, 1.914, 23.563], [4.9, 0.0, 18.018], [3.929, 0.164, 21.609], [0.097, 5.41, 22.087], [0.298, 3.793, 17.947], [9.479, 3.392, 14.624], [8.163, 5.169, 18.853], [9.178, 7.162, 21.602], [1.21, 7.162, 21.807], [6.544, 1.244, 16.301], [9.228, 1.913, 23.561], [6.788, 8.911, 23.611], [6.787, 5.406, 23.616], [9.887, 7.863, 15.378], [5.344, 8.91, 22.089], [4.997, 8.915, 20.009], [9.914, 7.495, 17.576], [1.537, 1.911, 23.622], [9.173, 7.005, 19.371], [9.114, 0.406, 19.478], [2.072, 0.07, 18.17], [1.538, 8.911, 23.622], [-0.357, 8.938, 19.798], [2.682, 7.161, 23.199], [6.459, 0.16, 21.796], [3.93, 3.668, 21.612], [1.209, 0.161, 21.809], [2.101, 7.124, 17.764], [0.097, 1.91, 22.091], [5.163, 1.784, 19.935], [6.31, 5.596, 18.266], [7.274, 7.508, 19.042], [9.229, 8.907, 23.562], [7.933, 7.157, 23.188], [9.484, 3.75, 19.408], [6.786, 1.908, 23.61], [3.565, 0.088, 19.556], [3.52, 7.016, 19.488], [0.096, 8.91, 22.09], [2.034, 5.138, 16.982], [6.46, 3.66, 21.797], [0.9, 1.409, 16.154], [8.094, 2.217, 19.027], [2.673, 1.977, 19.697], [6.456, 7.158, 21.803], [2.682, 3.66, 23.198], [9.228, 5.408, 23.558], [7.932, 3.658, 23.186], [-0.117, 5.509, 20.019], [6.565, 8.739, 16.538], [3.979, 5.411, 23.573], [10.26, 9.621, 12.539], [1.536, 5.411, 23.618], [3.915, 3.583, 19.4], [4.916, 7.224, 18.056], [6.621, 5.74, 16.343], [3.981, 8.913, 23.568], [5.342, 5.408, 22.094], [0.28, 0.304, 16.556], [-0.514, 0.435, 17.735], [5.602, 10.022, 14.837], [3.684, 5.517, 15.976], [6.078, 0.788, 15.098], [9.168, 1.101, 14.111], [0.953, 8.114, 14.235], [5.247, 3.14, 12.492], [5.1, 5.44, 19.98], [5.77, 8.794, 15.366], [9.923, 2.243, 14.028], [0.535, 9.493, 16.281], [6.067, 8.883, 18.312], [5.584, 2.847, 13.767], [5.61, 3.636, 18.158], [1.992, 8.165, 11.926], [2.588, 6.945, 11.78], [7.327, -0.22, 18.906], [2.875, 3.297, 17.518], [5.174, 7.678, 14.952], [5.307, 5.68, 15.024], [6.013, 1.585, 14.005]]}, "run_times": ["melt and quench of 2 cells with the learned potential PET-MAD, 64 runs (166 atoms): 2,622 to 7,358 s each on 4 vCPUs (AMD EPYC, Intel Xeon).", "r²SCAN relaxation, 128 runs (166 atoms): 108 to 1,376 s each on 16 vCPUs (AMD EPYC, Intel Xeon).", "HSE06 single point, 4 runs (166 atoms): 600 to 848 s each on 16 vCPUs (AMD EPYC, Intel Xeon)."]}